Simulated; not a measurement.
{"material": "amorphous Ta₄₅Si₃₇Mg₁₈ oxynitride with 26% N", "family": "silicate, aluminate and oxynitride glasses", "design": {"Al": 0, "Mg": 18, "Sr": 0, "La": 0, "Y": 0, "Sc": 0, "Ta": 45, "Ti": 0, "nitrogen": 26}, "nominal_atomic_percent": {"Ta": 16.02, "Si": 13.17, "Mg": 6.41, "O": 47.66, "N": 16.75}, "method": "A learned potential (a NEP fitted to r²SCAN) cooled 16 melts of about 398 atoms from 3675 K at 7 K/ps in LAMMPS. Anions were kept from pairing in the melts, and any percentage of N in the name is of the anions. The densities and neighbours are the potential's, at 300 K, over the 16 that stayed amorphous. The mean coordination counts the anions around a cation, which lie within 2.7 Å of Mg, 2.1 Å of Si and 2.6 Å of Ta, or 0.1 Å more for nitrogen. The neighbours are counted in the same way. The rest are means over small cells, which the potential quenched faster. r²SCAN in the DFT code relaxed the atoms without spin, in a cell whose volume the potential had set, and HSE06 was run on the result. A gap lies between a cell's highest filled and lowest empty levels at Γ, so tail and defect states count. The formation energy is from the elements' crystals and O₂ and N₂ molecules, with no correction. The quench is many orders of magnitude faster than any real melt's, and the glass has no hydrogen or pores, so a deposited film may be denser or lighter. This composition may crystallise, unmix or lose nitrogen when it is really melted.", "check_against_measurements": {"summary": "This method's density was compared with 56 measurements on bulk silicate, aluminate and oxynitride glasses, of which 23 were new after the potential's last refit. It was 4% low on average and 11% low at worst, in the only glass with Ta, and a change between two glasses was off by 3.7% (root mean square). Only one glass had Ti, and every one with nitrogen also had Mg, Sr, Sc, Y or La. The number density is the same quantity over the known mean mass, so it has the same errors. No deposited film was compared, and nor was any gap, formation energy or coordination number.", "properties": {"density": {"bar": "met", "least_change_taken_as_resolved": "8%"}, "number density": {"bar": "met", "least_change_taken_as_resolved": "8%"}}}, "density_g_per_cm3": {"mean": 5.303, "standard_error": 0.026}, "atoms_per_nm3": {"mean": 72.234, "standard_error": 0.375}, "mean_coordination": {"mean": 4.742, "standard_error": 0.013}, "formation_energy_ev_per_atom": {"mean": -2.383, "standard_error": 0.008}, "r2scan_gap_ev": {"mean": 2.82, "standard_error": 0.099}, "hse06_gap_ev": {"mean": 3.717, "standard_error": 0.109}, "each_glass_density_g_per_cm3": [5.162, 5.372, 5.275, 5.125, 5.381, 5.398, 5.322, 5.346, 5.351, 5.321, 5.166, 5.22, 5.461, 5.332, 5.19, 5.427], "neighbours": {"Mg": {"O": {"number": 3.907, "distance_angstrom": 2.095}, "N": {"number": 0.88, "distance_angstrom": 2.193}}, "Si": {"O": {"number": 2.816, "distance_angstrom": 1.638}, "N": {"number": 1.187, "distance_angstrom": 1.715}}, "Ta": {"O": {"number": 3.508, "distance_angstrom": 2.005}, "N": {"number": 1.822, "distance_angstrom": 2.022}}}, "small_cells": {"asked": 6, "relaxed": 6, "with_hse06": 6, "whose_relaxation_ended_early": 0, "with_crystalline_order": 0}, "run_times": ["a learned potential's quench at 7 K/ps in LAMMPS, 4 melts to a run, 4 runs (397 to 400 atoms): 2,689 to 3,466 s each on 4 vCPUs (AMD EPYC).", "a learned potential's quench of 6 small cells in LAMMPS (79 atoms): 163 s on 4 vCPUs (AMD EPYC).", "r²SCAN relaxation, 6 runs (79 to 81 atoms): 41 to 218 s each on 16 vCPUs (Intel Xeon).", "r²SCAN single point, 6 runs (79 to 81 atoms): 8 to 19 s each on 16 vCPUs (Intel Xeon).", "HSE06 single point, 6 runs (79 to 81 atoms): 18 to 44 s each on 16 vCPUs (Intel Xeon)."]}